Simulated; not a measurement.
{"formula": "Cu2IBr", "space_group": "I-42d", "property": "refractive index and optical absorption", "method": {"name": "r²SCAN+rVV10 by independent particles, moved to HSE06's gap, without excitons, local fields, phonons or spin–orbit coupling", "program": "dft", "known_error": "In our tests on 54 crystals with direct gaps over 1.2 eV, it missed the refractive index measured below the gap by 3% on average, while Abbe numbers were about a quarter too high, and absorption near the edge was often only half the measured."}, "notes": ["The onsets share the error of HSE06's gap. In our tests on 80 compounds of Cu or Ag, HSE06 missed the measured gap by 0.35 eV on average, and was usually too narrow.", "The remaining notes are on the crystal's structure and ground state.", "r²SCAN binds monovalent Cu in halides too weakly against divalent Cu and the metal, by 0.3 to 0.5 eV for each Cu atom in our tests against measurement. So it makes the real CuCl, CuBr and CuI unstable, and halides with less Cu too stable.", "r²SCAN+rVV10 puts Cu's and Ag's filled d levels too high, so such a compound's gap is typically 1 to 2 eV too narrow, and can close."], "caution": "Some of these results are doubtful; see the notes after them.", "structure": {"cell": {"a": 5.783, "c": 11.678}, "sites": [["Cu", "8d", 0.2667, 0.25, 0.125], ["I", "4a", 0, 0, 0], ["Br", "4b", 0, 0, 0.5]], "relaxed_in": "r²SCAN+rVV10", "starting_structure": "a calculated one from the Alexandria database"}, "values": {"refractive_index_at_long_wavelengths": 2.22, "electronic_permittivity": 4.94, "refractive_index_at_589_nm": 2.34, "refractive_index_at_589_nm_by_polarisation": {"across c": 2.34, "along c": 2.35}, "birefringence_at_long_wavelengths": 0.007, "birefringence_at_589_nm": 0.008, "abbe_number": null, "onset_of_direct_absorption_at_1_per_μm_eV": 2.49, "onset_above_band_gap_eV": 0.02, "onset_of_direct_absorption_at_10_per_μm_eV": 4.06, "direct_absorption_at_589_nm_per_μm": 0, "efficiency_of_an_ideal_solar_cell_0.5_μm_thick_by_direct_absorption_percent": 12.4}, "ground_state": {"method": "r²SCAN+rVV10", "program": "dft", "energy_above_hull_meV_per_atom": 44, "magnetic_order": "none"}, "notes_on_the_results": {"notes": ["Every transition is moved up by 1.18 eV, which makes the least direct gap 2.47 eV, as in HSE06. That is also its band gap.", "The transition across r²SCAN+rVV10's least direct gap, at Γ, is allowed: its Kane energy 2|p|²/m is 3.58 eV, as a mean over polarisations. That is summed over the 3 transitions within about 0.03 eV of the lowest.", "The polarisations' onsets lie close together: their spread, from where one reaches 1 per μm to where all do, is 0.01 eV.", "Up to 9 eV, the mean ε₂, smoothed by 0.1 eV, has peaks of 3.0 at 4.6 eV, 7.0 at 6.2 eV and 7.0 at 8.0 eV.", "The mean index rises by 0.1641 from 656 to 486 nm, for an Abbe number of 8.2, which doesn't count, since the crystal absorbs at or near those wavelengths.", "Sunlight (AM1.5G) offers 6.6 mA/cm² above the band gap of 2.47 eV, of which a film 500 nm thick on a mirror, with no reflection at its front, absorbs 6.2. With only the radiative loss of a perfect absorber with that gap, a film's efficiency would be 12.4%.", "Spin–orbit coupling, which is left out, narrows the least direct gap by 0.15 eV, and may move the onsets by as much."]}, "run_times": {"this_property": ["HSE06 single point (8 atoms, 75 k-points): 25 s on 16 vCPUs (Intel Xeon).", "r²SCAN+rVV10 single point with independent-particle optics (8 atoms, 5×5×5 k-mesh, 99 bands, k·p interpolation between the k-points): 62 s on 4 vCPUs (Intel Xeon).", "r²SCAN+rVV10 single point with independent-particle optics (8 atoms, 5×5×5 k-mesh, 1 k-point for the optics, 13 empty bands): 36 s on 4 vCPUs (Intel Xeon).", "Together these used 13 vCPU-minutes."]}}